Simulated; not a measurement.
{"formula": "Zr2FeGa3", "space_group": "Cm", "property": "magnetic ground state among collinear orders", "method": {"name": "r²SCAN", "program": "dft", "known_error": "On metals of V to Ni other than oxides and halides in our tests, it told rightly whether a magnet has a net moment or is an antiferromagnet in 82 of 96, made strong magnets' net moments 14% too large on average, and gave moments to 13 of 22 that have no magnetic order. Its competing phases and elements may have used any of our builds. Put on one zero, their energies agreed within 0.13 meV per atom in nine of ten, but about one magnetic run in fifty ended in another state."}, "notes": ["The moments are spins alone, and a site's is that within a sphere whose radius is about 0.4 of its atom's shortest bond.", "A label such as Zr1 counts that element's sites, in the structure's order.", "r²SCAN puts the magnetic metals Cr, Fe and Co too low in energy beside many of their compounds, so one that has been made can seem unstable, most of all where that element is among its competing phases.", "Plain r²SCAN's moments in the antiferromagnetic metals that we tested were about right where the measured ones are large, but 1 to 2 μB too high where those are about 2 μB or less. Plain r²SCAN also gives moments, small or large, to many metals that have no magnetic order."], "caution": "Some of these results are doubtful; see the notes after them.", "structure": {"cell": {"a": 9.947, "b": 4.204, "c": 6.588, "beta": 131.97}, "sites": [["Zr", "2a", 0, 0, 0], ["Zr", "2a", 0.0635, 0, 0.5617], ["Fe", "2a", 0.363, 0, 0.5407], ["Ga", "2a", 0.3671, 0, 0.1532], ["Ga", "2a", 0.6826, 0, 0.9538], ["Ga", "2a", 0.7043, 0, 0.4224]], "relaxed_in": "r²SCAN", "starting_structure": "a calculated one from the Alexandria database"}, "values": {"magnetic_order": "antiferromagnetic", "kind_of_order_is_decided_in_this_method": true, "net_moment_μB_per_formula_unit": 0.0, "site_moments_μB": {"Zr1": [0.12, -0.12], "Zr2": [0.05, -0.05], "Fe": [2.53, -2.53]}, "list_of_orders": [{"order": "spins opposed in none of the Fe–Fe pairs at 4.15 Å, none at 5.38 Å and all at 5.41 Å", "energy_meV_per_magnetic_atom": -27}, {"order": "the ground state's order (spins opposed in all of the Fe–Fe pairs at 4.15 Å, half at 5.38 Å and half at 5.41 Å)", "energy_meV_per_magnetic_atom": -17.0}, {"order": "spins opposed in none of the Fe–Fe pairs at 4.15 Å, all at 5.38 Å and none at 5.41 Å", "energy_meV_per_magnetic_atom": -7.2}, {"order": "parallel spins", "energy_meV_per_magnetic_atom": 0}]}, "ground_state": {"method": "r²SCAN", "program": "dft", "energy_above_hull_meV_per_atom": 78}, "notes_on_the_results": {"notes": ["By their coarse meshes of k-points, the list's energies can be several meV off.", "The crystal's relaxation moved far from the starting structure.", "Spins are opposed in all of the Fe–Fe pairs at 4.20 Å and in half at 5.36 Å. The spins form alternating (1 1 −1) layers, 3.5 Å apart.", "This is the lowest state found from 12 collinear starts. The list's distances and energies, per Fe, are from rougher runs with fewer k-points, on one structure close to the final one. With the two compared states relaxed and with the full k-points, this state lies 32 meV per Fe below parallel spins. The order that is lowest in the list ends 4.6 meV per Fe above this one. The list leaves out further states, from +39 up.", "In its magnetic order, a distortion shifts atoms by up to 0.02 Å, which is averaged out in the structure that is given."]}}